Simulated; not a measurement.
{"formula": "KV2O4(IO3)3", "space_group": "Ima2", "property": "orbital make-up of the electronic states", "method": {"name": "r²SCAN, with Löwdin's projections of the states", "program": "our DFT code", "known_error": "In our tests on 61 crystals, our DFT code and VASP agreed within 0.05 eV on a centre and 1 point on a share nine times in ten, but another choice of orbitals often changes a share by 10 to 60% of itself, and typically moves a centre by 0.1 eV, or by 0.3 for an early metal's d and 0.7 for a metal's p."}, "notes": ["Our DFT code projects the states on free atoms' orbitals, made orthogonal by Löwdin's method, and our own script averages over energy, so counts and shares are approximate.", "A shell's centre is the mean energy of the middle 80% of its filled states, over all its element's atoms, and its marks are the means around their 10% and 90% points. Its count includes its share of the bonds, so a formally empty shell has one too.", "What a shell has below the lowest energy that is counted, as in the 2s bands of N, O and F, is left out, so its count can be short.", "Energies are from the valence-band top, and states are counted down to −12 eV, or −17 for K 3p. A shell may have gaps between its marks, so its centre is a mean and needn't be a level. Weight in a distant band can pull a mark far out, and the centre too.", "The shares of the highest filled and the lowest empty state are means over any states that are degenerate with them. Those within 0.3 eV can differ, since a flatter band nearby can outweigh that state.", "The rest of the states lies in shells that aren't named, such as most elements' outer s, or in no orbital, as between the atoms. Most metals' empty p shells aren't projected on, so their neighbours' counts and shares take in part of that weight.", "These states are calculated without spin–orbit coupling, which would split I 5p.", "The remaining notes are on the crystal's structure and ground state.", "The gap in r²SCAN is typically 20 to 30% too narrow, by our tests."], "values": {"filled_shells": {"K 3p": {"electrons_per_atom": 6.0, "centre_eV": -11.27, "lower_mark_eV": -11.4, "upper_mark_eV": -11.1}, "V 3d": {"electrons_per_atom": 2.9, "centre_eV": -3.5, "lower_mark_eV": -5.5, "upper_mark_eV": -1.6}, "I 5p": {"electrons_per_atom": 2.2, "centre_eV": -5.09, "lower_mark_eV": -7.1, "upper_mark_eV": -1.9}, "O 2p": {"electrons_per_atom": 4.9, "centre_eV": -2.44, "lower_mark_eV": -5.6, "upper_mark_eV": -0.7}}, "shares_within_0.3_eV_of_the_valence_band_top_percent": {"O 2p": 81, "I 5p": 6, "V 3d": 2, "the rest": 12}, "shares_within_0.3_eV_of_the_conduction_band_bottom_percent": {"V 3d": 78, "O 2p": 17, "I 5p": 3, "the rest": 2}, "shares_of_the_highest_filled_state_percent": {"O 2p": 80, "I 5p": 6, "V 3d": 2, "the rest": 12}, "shares_of_the_lowest_empty_state_percent": {"V 3d": 76, "O 2p": 14, "I 5p": 7, "the rest": 3}}, "structure": {"cell": {"a": 13.806, "b": 10.267, "c": 8.093}, "sites": [["K", "4b", 0.25, 0.1064, 0.0047], ["V", "8c", 0.129, 0.017, 0.4594], ["I", "4b", 0.25, 0.7199, 0.2141], ["I", "8c", 0.0113, 0.2457, 0.2268], ["O", "4a", 0, 0, 0.5043], ["O", "4b", 0.25, 0.5191, 0.8795], ["O", "4b", 0.25, 0.6525, 0.4179], ["O", "8c", 0.0408, 0.1581, 0.9037], ["O", "8c", 0.1005, 0.11, 0.2551], ["O", "8c", 0.0973, 0.6597, 0.7982], ["O", "8c", 0.1496, 0.6175, 0.1309], ["O", "8c", 0.1531, 0.141, 0.5743]], "relaxed_in": "r²SCAN", "starting_structure": "a measured one from the Crystallography Open Database"}, "ground_state": {"method": "r²SCAN", "program": "our DFT code", "energy_above_hull_meV_per_atom": 4, "magnetic_order": "none"}, "notes_on_the_results": {"notes": ["The highest energy at which K 3p holds most of the states is −11.15 eV, with no empty range between that and the next filled states."]}, "run_times": {"this_property": ["Our DFT code, r²SCAN single point with density of states (38 atoms, 4×4×4 k-mesh, 9×9×9 k-mesh for the density of states): 4.3 min on 16 vCPUs (AMD EPYC)."]}}